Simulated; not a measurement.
{"material": "amorphous SiO₂/largely crystalline HfO₂ with an oxide layer of 75% Dy and 25% Nb", "family": "dipole layers between amorphous silica and largely crystalline hafnia", "design": {"dopant": "Dy", "codopant": "Nb", "share": 25}, "added_cations_1e14_per_cm2": {"Dy": 5.44, "Nb": 1.81}, "method": "Learned potentials made this structure. NEP89 quenched the two films, and PET-MAD relaxed them, and then, with every mass set to 25 u, melted the middle of the stack at 5000 K, held it at 3200 K for 4.5 ps, cooled it to 1400 K in 9 ps and then to 100 K, and relaxed it. r²SCAN in our DFT code at 500 eV (PAW, Γ point, dipole correction) then relaxed it for up to 12 steps, towards 0.12 eV/Å. Atoms tagged 0 stayed where the potentials put them, and those tagged 2 moved as one body. The undoped stacks' and crystalline oxides' values were calculated beforehand in our DFT code, with the same PAW files. A threshold shift is the vacuum step of a blank, which is the same stack with a layer of HfO₂, less this stack's. The learned potential is poor for open 4f shells, so it melted Y in place of Dy, and only the DFT relaxation tells the two apart. There Dy is trivalent, with its 4f electrons held in the core, so their levels are left out of the gap.", "check_against_measurements": "This method missed its check: for six elements, differences between mean shifts were 0.32 V off, where 0.25 was allowed and predicting no change gives 0.44. That supports a large change's direction, and not its size. The other quantities are unchecked. Measured with Dy alone, in other stacks: about −0.25 V from a 1 nm cap, of which an unknown share reached the interface (Van Elshocht et al., Journal of Vacuum Science and Technology B 27, 209, 2009). No measured shift was compared for Nb.", "limits": "There is no silicon channel, gate metal or fixed charge, and the layer was put at the interface by hand. The potentials have no explicit long-range electrostatics. PET-MAD's energies favour large dipoles more than r²SCAN's do, so it probably exaggerates differences between layers. The slab's free faces can set its gap. The melt's height is fixed by an assumed volume for each oxide, which the added thickness mostly repeats.", "note": "This is one small glass. Its step scatters from glass to glass by 0.6 to 1.2 V, depending on the layer, so only the mean of many is a prediction. A state's shares are as our DFT code divides it among the atoms, and another division would give other shares.", "caution": "Some of these results are doubtful; see the notes after them.", "zero_of_the_shifts": "The blank only adds HfO₂ to HfO₂, which should shift nothing, yet its vacuum step lies 0.26 ± 0.05 V from that of the stack with no layer, for an unknown cause. So the zero of these shifts is unsure by about that much, and those from the blank were mostly more negative than the measured ones.", "threshold_shift_of_all_cells_V": {"mean": -0.32, "standard_error": 0.066, "cells": 128, "mean_from_the_stack_with_no_layer": -0.056}, "r2SCAN": {"vacuum_step_hafnia_less_silica_eV": -0.074, "slab_gap_eV": 3.639, "highest_filled_state_shares": {"Si": 0.0, "O": 0.92, "Hf": 0.06, "Dy": 0.01, "Nb": 0.01}, "lowest_empty_state_shares": {"Si": 0.0, "O": 0.3, "Hf": 0.04, "Dy": 0.02, "Nb": 0.64}, "threshold_shift_V": -1.405, "largest_force_left_eV_per_angstrom": 0.078, "dopants": {"Dy": {"effective_coordination_number": 5.65, "oxygen_bond_angstrom": 2.279, "share_of_its_oxygens_on_Si": 0.32, "share_of_its_oxygens_on_Hf": 0.64}, "Nb": {"effective_coordination_number": 4.25, "oxygen_bond_angstrom": 1.886, "share_of_its_oxygens_on_Si": 0.11, "share_of_its_oxygens_on_Hf": 0.44}}, "Si_O_Si_bridges": 43, "oxygens_on_one_Si": 10, "O_O_bonds": 0}, "structure_from_the_learned_potentials": {"cell_angstrom": [10.5, 10.5, 29.0], "elements": "Si O Si O O O O O O Si O O Si O O O Si O O O Si O O O Si O O O O O Si O Si Si Si Si Si Si O O O O O Si Si O O O Si O O Si O Si Si O O Si O Si O O O O Si O O O O O Si O O Hf O O O O O O O O Hf Hf O Hf O O Hf O O O O O O O O O Hf Hf Hf Hf Hf Hf Hf O Hf O O O O O Hf Hf Hf Hf O O O Hf O O O Hf O O O Hf O O O O O Hf Hf O O O O Hf O Hf O O O O O Dy O O O O Dy Dy O Dy O O O Nb Dy Nb Dy O O O", "tags": "0010100110000100011111110000010100001110001101101101011001100100011011102112212211121121212121122212121112211112112122112222112222121221121212211111111111111111111111", "positions_angstrom": [[4.132, 8.754, 5.77], [2.688, 8.373, 5.068], [2.169, 10.035, 11.945], [7.721, 10.191, 6.131], [0.665, 9.515, 12.076], [3.812, 10.216, 6.377], [1.936, 1.716, 5.888], [4.051, 2.719, 10.086], [6.634, 10.253, 15.463], [5.612, 3.394, 6.481], [0.353, 2.418, 7.978], [10.269, 0.332, 6.484], [8.254, 7.881, 8.305], [9.247, 2.901, 10.154], [8.756, 3.938, 7.74], [3.432, 5.638, 8.188], [9.342, 2.672, 8.571], [6.223, 2.288, 16.81], [9.919, 7.883, 17.827], [6.508, 1.996, 10.361], [7.564, 8.328, 11.195], [5.869, 4.598, 10.607], [7.96, 7.952, 15.858], [1.979, 6.462, 10.322], [0.407, 1.832, 6.439], [3.043, 1.366, 8.157], [9.001, 9.326, 8.288], [4.945, 4.82, 6.058], [0.233, 7.231, 5.389], [2.043, 5.412, 13.057], [9.237, 6.753, 5.828], [3.637, 7.914, 9.503], [8.638, 3.799, 6.113], [2.546, 6.866, 8.813], [3.883, 5.871, 6.633], [1.753, 7.31, 5.915], [3.263, 7.397, 11.001], [10.166, 3.044, 11.54], [4.768, 0.216, 9.772], [9.83, 2.774, 5.612], [2.514, 5.866, 5.738], [5.71, 3.415, 8.086], [4.395, 1.307, 14.943], [6.338, 4.292, 14.618], [7.04, 8.724, 5.912], [6.08, 5.161, 13.251], [2.377, 0.51, 10.654], [8.46, 1.379, 8.093], [5.629, 3.221, 9.725], [5.108, 0.812, 12.317], [4.424, 7.41, 6.658], [10.096, 8.787, 13.071], [5.634, 8.903, 5.107], [5.807, 5.763, 11.801], [4.009, 1.39, 13.387], [9.16, 6.843, 7.451], [8.917, 5.226, 5.4], [3.476, 1.178, 9.668], [8.056, 7.56, 9.846], [3.354, 1.25, 6.589], [6.888, 8.104, 7.433], [6.57, 7.171, 11.742], [7.098, 3.296, 5.816], [4.581, 2.198, 6.077], [8.854, 0.055, 7.243], [6.842, 9.768, 10.947], [9.753, 4.381, 12.42], [1.863, 7.658, 7.535], [1.158, 3.226, 10.954], [3.06, 8.656, 11.949], [5.888, 0.561, 10.898], [8.114, 7.74, 5.165], [9.118, 1.543, 23.878], [6.608, 1.633, 18.7], [7.971, 5.106, 20.385], [6.308, 1.54, 23.928], [9.118, 5.045, 23.876], [7.838, 8.531, 20.234], [1.378, 3.292, 22.116], [3.874, 8.541, 23.879], [5.115, 8.418, 19.431], [5.598, 3.695, 18.969], [9.81, 7.825, 15.817], [10.413, 10.29, 23.505], [5.098, 4.472, 15.674], [3.863, 3.2, 19.766], [3.869, 1.548, 23.874], [4.61, 6.086, 17.956], [7.746, 1.542, 22.405], [8.162, 1.596, 20.215], [3.91, 6.791, 21.919], [10.364, 8.397, 20.17], [9.124, 8.543, 23.879], [5.155, 0.108, 17.919], [7.364, 6.494, 18.168], [3.866, 5.045, 23.88], [6.308, 5.041, 23.929], [3.903, 3.298, 21.919], [6.342, 4.892, 17.521], [5.163, 6.792, 23.505], [9.035, 10.105, 19.804], [2.497, 5.043, 22.403], [9.183, 3.599, 19.769], [8.94, 6.816, 19.569], [3.853, 6.861, 19.784], [6.629, 3.292, 22.116], [10.415, 6.792, 23.5], [3.007, 2.989, 17.907], [7.745, 10.455, 18.272], [0.173, 0.02, 18.684], [2.549, 1.576, 20.159], [9.155, 3.291, 21.922], [0.335, 5.247, 13.838], [1.554, 1.517, 18.247], [7.745, 5.042, 22.405], [4.151, 10.162, 19.719], [9.158, 10.29, 21.921], [1.059, 5.042, 23.926], [1.827, 8.367, 16.442], [1.15, 8.662, 18.691], [1.058, 1.541, 23.932], [6.315, 8.543, 23.93], [6.632, 10.291, 22.113], [5.158, 3.292, 23.503], [8.885, 1.871, 15.67], [3.49, 2.897, 13.2], [6.634, 6.793, 22.118], [5.166, 10.29, 23.503], [1.382, 10.292, 22.117], [3.908, 10.289, 21.922], [10.027, 5.221, 18.912], [9.158, 6.793, 21.919], [2.299, 6.921, 18.472], [2.501, 8.543, 22.405], [2.494, 1.542, 22.406], [5.181, 1.435, 20.095], [3.074, 4.992, 20.288], [1.384, 6.794, 22.111], [4.547, 8.182, 16.204], [10.409, 3.291, 23.505], [1.84, 1.242, 16.21], [7.75, 8.542, 22.406], [1.065, 8.54, 23.928], [2.683, 8.564, 20.306], [2.651, 0.372, 13.266], [10.042, 9.625, 14.471], [0.718, 3.51, 15.006], [3.035, 3.378, 15.635], [7.945, 3.476, 18.184], [2.59, 5.549, 15.755], [10.078, 1.787, 12.548], [10.446, 7.321, 13.645], [0.183, 1.327, 14.526], [2.815, 4.223, 11.557], [6.556, 2.778, 14.024], [3.633, 10.213, 16.283], [4.227, 6.24, 11.623], [8.738, 8.659, 12.212], [2.668, 10.145, 18.299], [7.042, 1.488, 15.394], [9.601, 4.003, 16.677], [3.162, 6.955, 16.714], [6.588, 8.686, 17.368], [7.536, 4.66, 15.68], [10.128, 5.861, 15.714], [0.025, 2.737, 18.414]]}, "structure_after_r2SCAN": {"cell_angstrom": [10.5, 10.5, 29.0], "elements": "Si O Si O O O O O O Si O O Si O O O Si O O O Si O O O Si O O O O O Si O Si Si Si Si Si Si O O O O O Si Si O O O Si O O Si O Si Si O O Si O Si O O O O Si O O O O O Si O O Hf O O O O O O O O Hf Hf O Hf O O Hf O O O O O O O O O Hf Hf Hf Hf Hf Hf Hf O Hf O O O O O Hf Hf Hf Hf O O O Hf O O O Hf O O O Hf O O O O O Hf Hf O O O O Hf O Hf O O O O O Dy O O O O Dy Dy O Dy O O O Nb Dy Nb Dy O O O", "tags": "0010100110000100011111110000010100001110001101101101011001100100011011102112212211121121212121122212121112211112112122112222112222121221121212211111111111111111111111", "positions_angstrom": [[4.132, 8.754, 5.77], [2.688, 8.373, 5.068], [2.1, 9.968, 11.886], [7.721, 10.191, 6.131], [0.592, 9.448, 11.966], [3.812, 10.216, 6.377], [1.936, 1.716, 5.888], [4.06, 2.657, 10.073], [6.4, 10.113, 15.23], [5.612, 3.394, 6.481], [0.353, 2.418, 7.978], [10.269, 0.332, 6.484], [8.254, 7.881, 8.305], [9.194, 2.926, 10.134], [8.756, 3.938, 7.74], [3.432, 5.638, 8.188], [9.342, 2.672, 8.571], [6.0, 2.138, 16.612], [9.63, 7.764, 17.644], [6.499, 1.945, 10.344], [7.507, 8.282, 11.16], [5.857, 4.566, 10.549], [7.728, 7.821, 15.613], [1.911, 6.44, 10.273], [0.407, 1.832, 6.439], [3.043, 1.366, 8.157], [9.001, 9.326, 8.288], [4.945, 4.82, 6.058], [0.233, 7.231, 5.389], [2.008, 5.45, 12.853], [9.237, 6.753, 5.828], [3.609, 7.898, 9.539], [8.638, 3.799, 6.113], [2.546, 6.866, 8.813], [3.883, 5.871, 6.633], [1.753, 7.31, 5.915], [3.179, 7.332, 11.018], [10.161, 2.998, 11.487], [4.773, 0.171, 9.696], [9.83, 2.774, 5.612], [2.514, 5.866, 5.738], [5.71, 3.415, 8.086], [4.251, 1.235, 14.853], [6.151, 4.176, 14.485], [7.04, 8.724, 5.912], [5.995, 5.132, 13.176], [2.367, 0.42, 10.591], [8.46, 1.379, 8.093], [5.627, 3.174, 9.713], [5.014, 0.733, 12.243], [4.424, 7.41, 6.658], [10.057, 8.697, 12.98], [5.634, 8.903, 5.107], [5.752, 5.732, 11.73], [3.902, 1.33, 13.294], [9.16, 6.843, 7.451], [8.917, 5.226, 5.4], [3.477, 1.126, 9.654], [8.042, 7.522, 9.827], [3.354, 1.25, 6.589], [6.888, 8.104, 7.433], [6.49, 7.146, 11.673], [7.098, 3.296, 5.816], [4.581, 2.198, 6.077], [8.854, 0.055, 7.243], [6.819, 9.733, 10.912], [9.787, 4.31, 12.402], [1.863, 7.658, 7.535], [1.133, 3.157, 10.849], [2.983, 8.585, 11.972], [5.858, 0.513, 10.856], [8.114, 7.74, 5.165], [8.84, 1.354, 23.651], [6.358, 1.45, 18.491], [7.715, 4.927, 20.153], [6.031, 1.352, 23.701], [8.841, 4.857, 23.648], [7.571, 8.352, 19.997], [1.101, 3.103, 21.889], [3.596, 8.353, 23.652], [4.835, 8.225, 19.193], [5.346, 3.529, 18.788], [9.575, 7.706, 15.646], [10.135, 10.101, 23.278], [4.88, 4.354, 15.501], [3.619, 3.019, 19.576], [3.591, 1.359, 23.647], [4.317, 5.895, 17.727], [7.468, 1.354, 22.178], [7.903, 1.41, 19.99], [3.632, 6.602, 21.692], [10.112, 8.21, 19.967], [8.847, 8.355, 23.652], [4.908, -0.069, 17.696], [7.081, 6.353, 17.956], [3.588, 4.857, 23.652], [6.03, 4.852, 23.702], [3.626, 3.11, 21.692], [6.094, 4.729, 17.354], [4.885, 6.604, 23.278], [8.775, 9.917, 19.579], [2.22, 4.855, 22.176], [8.92, 3.409, 19.555], [8.67, 6.639, 19.36], [3.564, 6.671, 19.555], [6.351, 3.104, 21.888], [10.138, 6.604, 23.273], [2.763, 2.821, 17.729], [7.5, 10.283, 18.037], [-0.069, -0.148, 18.498], [2.284, 1.394, 19.948], [8.877, 3.102, 21.694], [0.379, 5.184, 13.81], [1.307, 1.342, 18.066], [7.468, 4.854, 22.178], [3.898, 9.97, 19.501], [8.88, 10.102, 21.694], [0.782, 4.854, 23.699], [1.59, 8.207, 16.239], [0.901, 8.493, 18.494], [0.781, 1.353, 23.705], [6.037, 8.355, 23.703], [6.354, 10.103, 21.886], [4.88, 3.104, 23.276], [8.656, 1.748, 15.46], [3.372, 2.824, 13.072], [6.356, 6.605, 21.891], [4.888, 10.102, 23.276], [1.104, 10.104, 21.89], [3.631, 10.1, 21.695], [9.722, 5.043, 18.621], [8.881, 6.605, 21.692], [2.024, 6.74, 18.23], [2.223, 8.355, 22.178], [2.217, 1.354, 22.178], [4.921, 1.249, 19.876], [2.797, 4.806, 20.058], [1.107, 6.606, 21.884], [4.3, 8.014, 15.995], [10.131, 3.102, 23.278], [1.641, 1.086, 16.032], [7.473, 8.354, 22.179], [0.788, 8.352, 23.701], [2.416, 8.381, 20.077], [2.554, 0.31, 13.197], [9.93, 9.526, 14.372], [0.596, 3.387, 14.919], [2.84, 3.214, 15.542], [7.691, 3.28, 17.993], [2.283, 5.408, 15.483], [10.046, 1.687, 12.408], [10.428, 7.237, 13.529], [-0.0, 1.234, 14.426], [2.787, 4.173, 11.453], [6.344, 2.686, 13.84], [3.4, 10.053, 16.082], [4.181, 6.179, 11.542], [8.679, 8.583, 12.171], [2.422, 9.976, 18.082], [6.808, 1.346, 15.19], [9.372, 3.885, 16.518], [2.91, 6.791, 16.48], [6.345, 8.521, 17.135], [7.331, 4.502, 15.562], [9.897, 5.751, 15.55], [-0.212, 2.568, 18.23]]}, "notes_on_the_results": {"known_limit": "Where our DFT code holds a lanthanide's 4f shell in the core, it uses pslibrary's PAW files with an added f projector. That projector was set by agreement with VASP, so a repeat in VASP isn't wholly independent. "}, "run_times": ["melt and quench of 2 cells with the learned potential PET-MAD, 64 runs (166 atoms): 2,020 to 5,031 s each on 4 vCPUs (AMD EPYC, Intel Xeon).", "r²SCAN relaxation in our DFT code, 128 runs (166 atoms): 117 to 952 s each on 16 vCPUs (AMD EPYC, Intel Xeon).", "HSE06 single point in our DFT code, 4 runs (166 atoms): 514 to 1,185 s each on 16 vCPUs (AMD EPYC, Intel Xeon)."]}